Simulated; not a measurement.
{"formula": "HgNp2Br8", "space_group": "C2/m", "property": "refractive index and optical absorption", "method": {"name": "r²SCAN+rVV10 by independent particles, moved to HSE06's gap, without excitons, local fields, phonons or spin–orbit coupling", "program": "dft", "known_error": "We have no test on magnets, and in our tests on 54 other crystals with direct gaps over 1.2 eV, it missed the refractive index measured below the gap by 3% on average."}, "notes": ["Spin–orbit coupling, which is left out, splits a partly filled f shell, and may change the gap and this spectrum markedly.", "The onsets share the error of HSE06's gap. We have no test on such magnets, and in our tests on four magnetic dioxides of actinides HSE06 missed the measured gap by 0.3 eV on average.", "The remaining notes are on the crystal's structure and ground state.", "A partly filled 5f shell has several states in r²SCAN, and a calculation can end in one that is up to 0.1 eV per atom above the lowest, with another gap and another ranking of the magnetic orders.", "The ground state's moments on neptunium are the spins alone, without the orbital moments that spin–orbit coupling brings. The real moments on neptunium, and their order, may be quite different, or they may vanish.", "r²SCAN puts the filled 5f levels of neptunium too high and the empty ones too low, so the real gap may be much wider than r²SCAN's, as it was by 1.5 to 2 eV in our tests of three dioxides.", "r²SCAN+rVV10 can choose the wrong magnetic order, or give one to a crystal that really has none."], "caution": "Some of these results are doubtful; see the notes after them.", "structure": {"cell": {"a": 11.599, "b": 8.763, "c": 8.597, "beta": 120.23}, "sites": [["Hg", "2a", 0, 0, 0], ["Np", "4i", 0.189, 0, 0.4543], ["Br", "4i", 0.1191, 0, 0.7255], ["Br", "4i", 0.3244, 0, 0.2786], ["Br", "8j", 0.1034, 0.2994, 0.2956]], "relaxed_in": "r²SCAN+rVV10", "starting_structure": "a calculated one from the Alexandria database"}, "values": {"refractive_index_at_long_wavelengths": 2.56, "electronic_permittivity": 6.53, "refractive_index_at_589_nm": 2.16, "refractive_index_at_589_nm_by_polarisation": {"at 43° from c": 2.01, "along b": 2.23, "at 13° from a": 2.44}, "birefringence_at_long_wavelengths": 0.541, "birefringence_at_589_nm": 0.425, "abbe_number": null, "onset_of_direct_absorption_at_1_per_μm_eV": 0.86, "onset_above_band_gap_eV": 0.01, "onset_of_direct_absorption_at_10_per_μm_eV": 1.14, "direct_absorption_at_589_nm_per_μm": 14, "efficiency_of_an_ideal_solar_cell_0.5_μm_thick_by_direct_absorption_percent": 27.3}, "ground_state": {"method": "r²SCAN+rVV10", "program": "dft", "energy_above_hull_meV_per_atom": 168, "magnetic_order": "antiferromagnetic"}, "notes_on_the_results": {"notes": ["Every transition is moved up by 0.46 eV, which makes the least direct gap 0.86 eV, as in HSE06. That is also its band gap.", "The transition across r²SCAN+rVV10's least direct gap is weak: its Kane energy 2|p|²/m is 0.34 eV, as a mean over polarisations. That is summed over the 2 transitions within about 0.03 eV of the lowest. The first transition at that point whose mean Kane energy is 1 eV or more lies 2.87 eV higher.", "Some polarisation reaches 1 per μm at 0.86 eV, and at 1.04 eV all of them do, a spread of 0.18 eV. The first polarisation lies nearly perpendicular to the ab plane and the last along a, 83° apart.", "Up to 8 eV, the mean ε₂, smoothed by 0.1 eV, has 5 peaks, of which the lowest in energy and the most prominent are 5.0 at 1.2 eV, 2.3 at 2.5 eV, 2.6 at 3.3 eV and 3.1 at 5.0 eV.", "Light of 589 nm lies above the direct gap, so the index there is the real part of a complex one, which we haven't tested and which can change fast with the wavelength. The mean index doesn't rise from 656 nm to 486, where it is 2.28 and 2.18, so it has no Abbe number.", "Sunlight (AM1.5G) offers 52.2 mA/cm² above the band gap of 0.86 eV, of which a film 500 nm thick on a mirror, with no reflection at its front, absorbs 52.0. With only the radiative loss of a perfect absorber with that gap, a film's efficiency would be 27.3%. That is as uncertain as the absorption near the edge.", "The shift exceeds the gap that it corrects, so the strength of the absorption near the edge is uncertain. Where that absorption is strong, the index is uncertain too, even at long wavelengths. In a magnet one shift for all transitions is crude, and those within an ion's own shell, which colour many such crystals, are missing. With Np, spin–orbit coupling could lower the edge by anything from almost nothing to about 1.2 eV, and no value from this spectrum is corrected for that. If p, d or f levels of Hg and Np form a band edge, spin–orbit coupling mixes them, which can brighten a weak or forbidden transition, though not one that parity forbids, and can shrink the spread between polarisations. r²SCAN+rVV10 misplaces the f levels of Np, so the transitions from or to them are unreliable.", "The remaining notes are on the crystal's structure and ground state.", "The crystal's relaxation moved far from the starting structure.", "The crystal's strongest bonds, judged by their lengths, formed layers before its relaxation, and now form a three-dimensional network."]}, "run_times": {"this_property": ["HSE06 single point with band energies, 2 runs (22 atoms, 15 k-points, bands at 5 k-points, spin-polarised): 15 to 31 min each on 32 vCPUs (Intel Xeon).", "PBEsol+U single point, 2 runs (22 atoms, 4 k-points, spin-polarised): 26 to 88 s each on 4 vCPUs (Intel Xeon).", "PBEsol+U search for the lowest filling of the orbitals (22 atoms, 4 k-points, spin-polarised, light settings): 2.7 min on 4 vCPUs (Intel Xeon).", "r²SCAN+rVV10 single point with independent-particle optics, 2 runs (22 atoms, 60 k-points, spin-polarised): 8.3 min (1 k-point for the optics, 78 empty bands) and 55 min (177 empty bands, k·p interpolation between the k-points) on 16 vCPUs (Intel Xeon).", "Together these used 42 vCPU-hours."]}}